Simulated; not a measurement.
{"formula": "BiVO4", "space_group": "I4_1/amd", "property": "the elastic constants, and the bulk, shear and Young's moduli", "method": {"name": "small strains, starting from the crystal as relaxed in PBE+U (U = 2.4 eV on V)", "program": "our DFT code", "run_in": "PBE+U", "as_run": ["Our DFT code strained the relaxed crystal, in PBE+U."], "by_quantity": ["bulk modulus: PBE+U, Hill's mean"], "in_general": "The cell is strained slightly along each independent direction, its atoms are relaxed, and the elastic constants are read from the stresses, in the ground state's own method and magnetic order. The moduli are Hill's means for a dense polycrystal at 0 K. They say how a perfect crystal gives at first, and nothing of when it yields or breaks. Our DFT code, VASP or ABINIT gives the forces and stresses, and our own scripts fit the constants to them. Outside our DFT code they also relax the atoms, and they correct VASP's stress for its cutoff."}, "notes": ["Our DFT code strained the relaxed crystal, in PBE+U."], "caution": "Some of these results are doubtful; see the notes after them.", "structure": {"origin_choice": 2, "cell": {"a": 7.399, "c": 6.482}, "sites": [["Bi", "4a", 0, 0.75, 0.125], ["V", "4b", 0, 0.25, 0.375], ["O", "16h", 0, 0.0697, 0.2056]], "relaxed_in": "PBE+U (U = 2.4 eV on V)", "starting_structure": "a measured one from the Crystallography Open Database"}, "values": {"bulk_modulus_in_GPa": 108, "shear_modulus_in_GPa": 36, "Young's_modulus_in_GPa": 96}, "notes_on_the_results": {"notes": ["Elastic constants in GPa (atoms relaxed under strains of about 1%, x along a and y in the plane of a and b): C₁₁ = 173, C₁₂ = 39.6, C₁₃ = 81.7, C₃₃ = 260, C₄₄ = 34.8, C₆₆ = 11.1.", "A polycrystal, by Hill's mean: bulk modulus 108 GPa, shear modulus 35.6 GPa, Young's modulus 96.1 GPa, Poisson's ratio 0.35. The crystal is so anisotropic that the mean is only a rough guide, since Reuss's and Voigt's bounds put the shear modulus between 28.0 and 43.1 GPa."]}, "run_times": {"this_calculation": ["Our DFT code, PBE+U relaxation in a fixed cell for the elastic constants, 2 runs (12 atoms, 5×5×5 k-mesh, 6 steps): 15 to 17 s each on 16 vCPUs.", "Our DFT code, PBE+U relaxation in a fixed cell for the elastic constants, 2 runs (12 atoms, 5×5×5 k-mesh, 4 steps): 14 s each on 4 vCPUs (AMD EPYC).", "Together these used 10 vCPU-minutes."]}}